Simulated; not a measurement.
{"formula": "Al(NH3)2F3", "space_group": "C2/m", "property": "electric field gradients and quadrupole couplings", "method": {"name": "r²SCAN+rVV10", "program": "dft", "known_error": "In our tests on 74 crystals, 83 quadrupole couplings of various elements lay typically 10% from the measured ones, and within 25% four times in five, though small ones can be far off."}, "notes": ["The gradients are for atoms at rest. Vzz is the tensor's principal value of largest size. A coupling is the size of eQVzz/h, for the isotope's tabulated quadrupole moment Q (Stone, IAEA, INDC(NDS)-0833, 2021). A site's number counts its element's sites in the structure's order.", "Our tests had no ²H, and no ¹⁴N in a molecule. Where water or a CH₃, NH₃ or NH₄ group turns, a measured coupling is an average, and can be far smaller.", "The remaining notes are on the crystal's structure and ground state.", "The gap in r²SCAN+rVV10 is typically 20 to 30% too narrow, by our tests."], "values": {"sites": {"Al": {"Vzz_1e21_V_per_m2": 3.02, "asymmetry": 0.11, "Vzz_axis": "along b (towards a neighbouring F)", "isotope": "27Al", "quadrupole_coupling_size_MHz": 10.7, "highest_NQR_line_MHz": 3.2}, "N": {"Vzz_1e21_V_per_m2": -5.27, "asymmetry": 0.14, "isotope": "14N", "quadrupole_coupling_size_MHz": 2.6, "highest_NQR_line_MHz": 2.04}, "H1": {"Vzz_1e21_V_per_m2": 3.52, "asymmetry": 0.04, "isotope": "2H", "quadrupole_coupling_size_MHz": 0.244, "highest_NQR_line_MHz": 0.185}, "H2": {"Vzz_1e21_V_per_m2": 3.23, "asymmetry": 0.06, "isotope": "2H", "quadrupole_coupling_size_MHz": 0.223, "highest_NQR_line_MHz": 0.171}, "F1": {"Vzz_1e21_V_per_m2": 10.9, "asymmetry": 0.12}, "F2": {"Vzz_1e21_V_per_m2": 6.2, "asymmetry": 0.05}}}, "structure": {"cell": {"a": 9.75, "b": 3.748, "c": 6.767, "beta": 132.24}, "sites": [["Al", "2a", 0, 0, 0], ["N", "4i", 0.276, 0, 0.2784], ["H", "4i", 0.3309, 0, 0.47], ["H", "8j", 0.1658, 0.2864, 0.7356], ["F", "2b", 0, 0.5, 0], ["F", "4i", 0.0122, 0, 0.75]], "relaxed_in": "r²SCAN+rVV10", "starting_structure": "a calculated one from the Materials Project"}, "ground_state": {"method": "r²SCAN+rVV10", "program": "dft", "energy_above_hull_meV_per_atom": 3, "magnetic_order": "none"}, "notes_on_the_results": {"notes": ["By Löwdin's projections, Al's p orbital along the axis of Vzz holds 0.34 electrons, and the two across it 0.40 each on average. These counts move charge from anions to cations, so they compare only between sites with like neighbours, and to about 0.03 electron. In our tests an imbalance of under 0.2 electron followed the gradient poorly."]}, "run_times": {"this_property": ["r²SCAN+rVV10 single point with electric field gradients (12 atoms, 450 k-points): 6 s on 16 vCPUs (Intel Xeon).", "r²SCAN+rVV10 single point (12 atoms, 450 k-points): 5 s on 16 vCPUs (Intel Xeon).", "Together these used 2.9 vCPU-minutes."]}}